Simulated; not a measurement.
{"formula": "CaGaAlSe4", "space_group": "P4/nbm", "property": "Bader charges", "method": {"name": "r²SCAN+rVV10, with Bader's analysis of the density", "program": "our DFT code", "known_error": "In our tests on over 100 crystals, our DFT code's and VASP's mean charges of an element differed by 0.01 e in the median, and by about 0.3 e at most, in perchlorates, where our DFT code's match a calculation with all the electrons."}, "notes": ["A Bader charge is not an oxidation state: in a salt it's usually smaller, and in an alloy it also counts how the atoms share the space.", "Our own script averages the atoms' charges, and gives any maximum of the density on a bond between two like atoms of a non-metal or metalloid to those atoms.", "The remaining notes are on the crystal's structure and ground state.", "The gap in r²SCAN+rVV10 is typically 20 to 30% too narrow, by our tests."], "values": {"mean_charges_e": {"Ca": 1.56, "Ga": 1.04, "Al": 2.23, "Se": -1.21}, "mean_basin_volumes_Å3": {"Ca": 14.9, "Ga": 12.9, "Al": 6.1, "Se": 34.5}}, "structure": {"origin_choice": 2, "cell": {"a": 7.474, "c": 6.202}, "sites": [["Ca", "2a", 0.25, 0.25, 0], ["Ga", "2c", 0.75, 0.25, 0], ["Al", "2d", 0.75, 0.25, 0.5], ["Se", "8m", 0.0757, 0.9243, 0.249]], "relaxed_in": "r²SCAN+rVV10", "starting_structure": "a calculated one, made by putting other elements into a structure from the Materials Project or the Crystallography Open Database and relaxing it with the learned potential PET-OMat"}, "ground_state": {"method": "r²SCAN+rVV10", "program": "our DFT code", "energy_above_hull_meV_per_atom": 13, "magnetic_order": "none"}, "run_times": {"this_property": ["Our DFT code, r²SCAN+rVV10 single point with Bader charges (14 atoms, 108 k-points): 37 s on 4 vCPUs (AMD EPYC)."]}}